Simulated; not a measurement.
{"formula": "Al2O3", "space_group": "R-3c", "property": "the gap and the moments in a hybrid functional", "method": {"name": "a hybrid functional, starting from the crystal as relaxed in r²SCAN", "program": "dft", "settings": {"hybrid": "r2SCANh"}, "run_in": "r²SCANh", "as_run": ["The DFT code calculated the crystal as relaxed in r²SCAN, with no atom moved, in r²SCANh, which has 10% exact exchange at every range, with the rest of exchange and correlation from r²SCAN."], "in_general": "Bands and any moments are made self-consistent in the hybrid from the ground state's magnetic order, with atoms held and without spin–orbit coupling. The less a crystal screens, the more exact exchange it needs. In our tests against 125 nonmagnetic solids' measured gaps, HSE06 was mostly nearer where PBE0 gave under 5 eV, which averaged 0.5 too wide. PBE0 was nearer above. Beyond 6.5 eV both fell short. The DFT code gives the levels and the moments, and our own scripts find the band edges among them."}, "notes": ["The DFT code calculated the crystal as relaxed in r²SCAN, with no atom moved, in r²SCANh, which has 10% exact exchange at every range, with the rest of exchange and correlation from r²SCAN."], "structure": {"cell": {"a": 4.759, "c": 12.995}, "sites": [["Al", "12c", 0, 0, 0.1481], ["O", "18e", 0.3064, 0, 0.25]], "relaxed_in": "r²SCAN", "starting_structure": "a measured one from the Crystallography Open Database"}, "values": {"band_gap_by_r²SCANh_in_eV": 8.06}, "notes_on_the_results": {"notes": ["Band gap (r²SCANh): 8.06 eV, direct, at Γ. r²SCAN's own gap is 7.14 eV, and direct."]}, "run_times": {"this_calculation": ["r²SCANh single point with band energies (10 atoms, 4×4×4 k-mesh, bands at 1 k-point): 18 s on 16 vCPUs (Intel Xeon)."]}}